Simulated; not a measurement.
{"formula": "Ca8CuSn2", "space_group": "C2/m", "property": "Mössbauer parameters", "of": {"nucleus": "119Sn"}, "method": {"name": "r²SCAN", "program": "dft", "known_error": "In our tests its isomer shifts missed 27 measured ones by 0.12 mm/s on average, and its splittings were typically a quarter off, and too large for tin(II)."}, "notes": ["The parameters are for atoms at rest. Velocities are for the γ ray of 23.87 keV. The splitting has the sign of eQVzz, for the excited level's tabulated quadrupole moment Q of −132 mb (Stone, IAEA, INDC(NDS)-0833, 2021).", "The isomer shift is against CaSnO₃ or SnO₂, from the density at the nucleus by a straight line that is fitted to the measured shifts of 27 sites. How well it ranks similar crystals hasn't been tested.", "Spin–orbit coupling is left out, which can move the gradients at and beside Sn. In our tests it moved some heavy elements' by next to nothing, and Bi's in Bi₂Se₃ by over half.", "Where the asymmetry is near 1, the signs and Vzz's axis say little."], "values": {"sites": {"Sn": {"isomer_shift_mm_per_s": 1.83, "quadrupole_splitting_mm_per_s": -0.53, "Vzz_1e21_V_per_m2": 5.67, "asymmetry": 0.91, "Vzz_axis": "towards a neighbouring Ca"}}}, "structure": {"cell": {"a": 19.072, "b": 5.299, "c": 7.279, "beta": 108.38}, "sites": [["Ca", "4i", 0.0951, 0, 0.426], ["Ca", "4i", 0.1517, 0, 0.9464], ["Ca", "4i", 0.2938, 0, 0.7117], ["Ca", "4i", 0.476, 0, 0.2081], ["Cu", "2a", 0, 0, 0], ["Sn", "4i", 0.3148, 0, 0.2922]], "relaxed_in": "r²SCAN", "starting_structure": "a calculated one from the Alexandria database"}, "ground_state": {"method": "r²SCAN", "program": "dft", "energy_above_hull_meV_per_atom": 63, "magnetic_order": "none"}, "notes_on_the_results": {"notes": ["By Löwdin's projections, Sn's valence shell holds 1.47 s and 3.69 p electrons, of which the p orbital along the axis of Vzz holds 1.20 electrons, and the two across it 1.25 each on average. These counts move charge from anions to cations, so they compare only between sites with like neighbours, and to about 0.03 electron. In our tests an imbalance of under 0.2 electron followed the gradient poorly. In a few test crystals an s electron was worth about +3.6 mm/s of shift, and a p electron −0.4."]}, "run_times": {"this_property": ["r²SCAN single point with electric field gradients, 2 runs (11 atoms): 13 s (240 k-points) and 38 s (576 k-points) on 16 vCPUs (AMD EPYC).", "r²SCAN single point (11 atoms, 240 k-points): 16 s on 16 vCPUs (AMD EPYC).", "Together these used 18 vCPU-minutes."]}}